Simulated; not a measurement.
{"material": "amorphous SiO₂/largely crystalline HfO₂ with an oxide layer of 50% Ba and 50% Th", "family": "dipole layers between amorphous silica and largely crystalline hafnia", "design": {"dopant": "Ba", "codopant": "Th", "share": 50}, "added_cations_1e14_per_cm2": {"Ba": 3.63, "Th": 3.63}, "method": "Learned potentials made this structure. NEP89 quenched the two films, and PET-MAD relaxed them, and then, with every mass set to 25 u, melted the middle of the stack at 5000 K, held it at 3200 K for 4.5 ps, cooled it to 1400 K in 9 ps and then to 100 K, and relaxed it. r²SCAN at 500 eV (PAW, Γ point, dipole correction) then relaxed it for up to 12 steps, towards 0.12 eV/Å. Atoms tagged 0 stayed where the potentials put them, and those tagged 2 moved as one body. The undoped stacks' and crystalline oxides' values were calculated beforehand in the DFT code, with the same PAW files. A threshold shift is the vacuum step of a blank, which is the same stack with a layer of HfO₂, less this stack's.", "check_against_measurements": "This method missed its check: for six elements, differences between mean shifts were 0.32 V off, where 0.25 was allowed and predicting no change gives 0.44. That supports a large change's direction, and not its size. The other quantities are unchecked. No measured shift was compared for Ba. No measured shift was compared for Th.", "limits": "There is no silicon channel, gate metal or fixed charge, and the layer was put at the interface by hand. The potentials have no explicit long-range electrostatics. PET-MAD's energies favour large dipoles more than r²SCAN's do, so it probably exaggerates differences between layers. The slab's free faces can set its gap. The melt's height is fixed by an assumed volume for each oxide, which the added thickness mostly repeats.", "note": "This is one small glass. Its step scatters from glass to glass by 0.6 to 1.2 V, depending on the layer, so only the mean of many is a prediction. A state's shares are as the DFT code divides it among the atoms, and another division would give other shares.", "zero_of_the_shifts": "The blank only adds HfO₂ to HfO₂, which should shift nothing, yet its vacuum step lies 0.26 ± 0.05 V from that of the stack with no layer, for an unknown cause. So the zero of these shifts is unsure by about that much, and those from the blank were mostly more negative than the measured ones.", "threshold_shift_of_all_cells_V": {"mean": -1.018, "standard_error": 0.074, "cells": 128, "mean_from_the_stack_with_no_layer": -0.753}, "r2SCAN": {"vacuum_step_hafnia_less_silica_eV": 0.078, "slab_gap_eV": 3.96, "highest_filled_state_shares": {"Si": 0.0, "O": 0.96, "Hf": 0.04, "Ba": 0.0, "Th": 0.0}, "lowest_empty_state_shares": {"Si": 0.11, "O": 0.58, "Hf": 0.07, "Ba": 0.09, "Th": 0.14}, "threshold_shift_V": -2.17, "largest_force_left_eV_per_angstrom": 0.178, "dopants": {"Ba": {"effective_coordination_number": 5.64, "oxygen_bond_angstrom": 2.708, "share_of_its_oxygens_on_Si": 0.61, "share_of_its_oxygens_on_Hf": 0.39}, "Th": {"effective_coordination_number": 5.6, "oxygen_bond_angstrom": 2.356, "share_of_its_oxygens_on_Si": 0.5, "share_of_its_oxygens_on_Hf": 0.45}}, "Si_O_Si_bridges": 41, "oxygens_on_one_Si": 14, "O_O_bonds": 0}, "structure_from_the_learned_potentials": {"cell_angstrom": [10.5, 10.5, 30.0], "elements": "Si O Si Si Si O O O O Si O O Si O O O O O Si O O Si O O Si Si O Si O Si O O O O Si O O Si O Si O O O Si Si O Si Si Si O Si O O O Si O O O O O O O O Si O O O O O Si O O O Hf Hf Hf Hf Hf Hf O Hf O Hf O O O O O Hf Hf O O O O Hf O O O Hf O O O O O Hf O O O O Hf Hf Hf Hf O O O O O O O O Hf O Hf O O O Hf O O O O Hf O O O O Hf O Hf O O Hf O Ba Th Ba Th O O O O Ba Th O O O O Ba O O Th O O", "tags": "11110110001110111110001100100110001001000111100100111100011001000011011112122121111121212221122221111212121121221211221111211221112211222222122211111111111111111111", "positions_angstrom": [[8.817, 8.752, 12.119], [8.299, 7.991, 13.434], [6.238, 9.537, 11.308], [2.634, 7.873, 9.621], [8.864, 7.868, 6.57], [9.74, 0.167, 14.072], [2.203, 7.415, 11.079], [5.533, 2.681, 6.907], [7.373, 4.471, 6.267], [2.384, 2.802, 9.123], [1.632, 9.491, 14.212], [9.197, 4.042, 10.421], [5.818, 4.132, 11.791], [10.433, 10.126, 8.798], [3.31, 9.386, 9.648], [8.68, 1.409, 9.919], [8.912, 7.834, 10.738], [5.535, 9.07, 12.674], [7.769, 7.546, 9.605], [9.747, 3.645, 5.618], [7.304, 3.575, 8.711], [9.928, 2.061, 5.998], [6.246, 5.403, 12.694], [3.279, 8.595, 15.992], [4.35, 5.27, 9.027], [6.373, 3.944, 7.417], [3.304, 1.64, 9.851], [0.784, 9.171, 7.786], [3.167, 4.187, 8.908], [9.596, 0.404, 15.713], [1.279, 0.956, 12.422], [6.188, 0.344, 5.888], [8.029, 0.079, 7.734], [1.421, 7.861, 8.471], [0.812, 2.442, 11.877], [2.064, 2.247, 7.659], [4.922, 0.519, 8.241], [4.988, 2.706, 14.239], [10.311, 8.581, 6.649], [8.949, 4.845, 6.4], [3.718, 6.763, 9.106], [1.949, 6.868, 14.448], [10.396, 9.162, 12.19], [8.413, 4.662, 9.175], [4.152, 0.287, 9.619], [1.906, 10.106, 7.102], [2.13, 1.106, 6.526], [8.535, 2.636, 10.976], [5.07, 1.144, 6.741], [5.334, 5.141, 7.758], [0.572, 10.219, 13.23], [5.96, 7.744, 15.166], [7.051, 3.059, 11.46], [7.578, 5.946, 9.66], [7.746, 10.481, 6.128], [3.649, 1.097, 5.942], [9.071, 6.394, 5.895], [5.084, 4.792, 10.45], [0.58, 0.88, 16.078], [9.815, 1.931, 7.627], [0.899, 1.515, 5.527], [5.482, 4.042, 15.101], [9.45, 4.824, 7.957], [9.256, 0.728, 8.566], [8.181, 7.773, 8.055], [7.981, 8.925, 5.688], [4.759, 3.242, 12.68], [8.748, 9.667, 16.333], [8.751, 1.072, 5.411], [1.829, 8.224, 15.326], [5.357, 0.225, 10.701], [1.206, 2.845, 10.315], [10.436, 3.852, 18.839], [7.102, 9.169, 24.16], [7.008, 0.05, 20.34], [8.852, 6.584, 23.061], [5.35, 1.333, 23.059], [3.694, 5.236, 20.426], [5.35, 6.582, 23.062], [7.182, 1.866, 19.465], [7.002, 6.85, 19.699], [0.353, 1.063, 18.844], [9.427, 8.271, 17.686], [8.542, 6.738, 16.768], [1.849, 10.464, 24.53], [9.043, 3.692, 21.064], [0.105, 5.176, 22.582], [8.836, 6.464, 20.915], [0.101, 9.171, 24.161], [1.85, 6.583, 23.066], [0.098, 10.425, 22.577], [0.093, 8.936, 19.156], [3.16, 6.305, 18.739], [3.599, 10.42, 22.575], [0.101, 3.919, 24.163], [7.102, 2.446, 22.771], [1.848, 2.769, 24.586], [5.18, 4.003, 20.116], [9.427, 5.021, 17.54], [10.487, 6.474, 18.661], [1.692, 6.482, 20.943], [8.852, 8.02, 24.588], [1.882, 1.232, 20.925], [5.35, 10.461, 24.531], [0.269, 10.443, 20.46], [0.102, 7.702, 22.771], [2.243, 2.847, 17.294], [8.578, 1.642, 15.762], [8.849, 10.462, 24.535], [3.625, 10.401, 20.291], [8.852, 1.334, 23.06], [3.601, 9.169, 24.159], [10.376, 5.107, 20.521], [1.851, 8.023, 24.589], [5.317, 0.959, 21.025], [0.685, 8.259, 16.477], [7.103, 10.419, 22.575], [3.6, 7.695, 22.773], [5.381, 9.493, 19.439], [8.885, 0.545, 20.944], [3.364, 1.237, 18.798], [7.182, 3.576, 20.523], [0.1, 2.453, 22.768], [4.788, 8.59, 17.604], [7.664, 4.947, 19.026], [7.102, 7.696, 22.772], [8.848, 5.211, 24.532], [1.738, 7.714, 19.352], [0.29, 4.634, 16.105], [5.889, 7.031, 18.042], [5.351, 2.769, 24.585], [3.597, 5.168, 22.579], [1.601, 2.536, 19.174], [2.014, 9.166, 20.76], [7.098, 5.17, 22.577], [3.6, 2.446, 22.772], [5.349, 5.21, 24.535], [3.6, 3.918, 24.162], [8.852, 2.77, 24.588], [1.848, 1.335, 23.057], [3.053, 9.143, 18.504], [5.351, 8.02, 24.586], [7.101, 3.917, 24.16], [1.851, 5.212, 24.542], [2.884, 5.061, 16.386], [9.867, 3.297, 14.693], [6.46, 2.416, 17.09], [6.64, 9.757, 14.672], [5.381, 6.61, 20.887], [1.115, 3.615, 12.929], [2.021, 4.059, 20.41], [6.463, 8.358, 10.155], [4.075, 7.034, 12.85], [2.756, 0.796, 16.628], [5.434, 10.22, 16.581], [3.674, 2.132, 15.034], [9.636, 2.28, 12.12], [8.957, 4.962, 13.688], [0.319, 6.151, 12.282], [6.05, 1.454, 14.292], [7.759, 9.972, 11.792], [7.236, 5.867, 14.801], [8.177, 4.174, 16.153], [7.908, 8.656, 19.192]]}, "structure_after_r2SCAN": {"cell_angstrom": [10.5, 10.5, 30.0], "elements": "Si O Si Si Si O O O O Si O O Si O O O O O Si O O Si O O Si Si O Si O Si O O O O Si O O Si O Si O O O Si Si O Si Si Si O Si O O O Si O O O O O O O O Si O O O O O Si O O O Hf Hf Hf Hf Hf Hf O Hf O Hf O O O O O Hf Hf O O O O Hf O O O Hf O O O O O Hf O O O O Hf Hf Hf Hf O O O O O O O O Hf O Hf O O O Hf O O O O Hf O O O O Hf O Hf O O Hf O Ba Th Ba Th O O O O Ba Th O O O O Ba O O Th O O", "tags": "11110110001110111110001100100110001001000111100100111100011001000011011112122121111121212221122221111212121121221211221111211221112211222222122211111111111111111111", "positions_angstrom": [[8.994, 8.749, 11.976], [8.535, 7.988, 13.297], [6.363, 9.58, 11.28], [2.64, 7.878, 9.623], [8.864, 7.868, 6.57], [9.916, 0.064, 13.913], [2.24, 7.413, 11.078], [5.533, 2.681, 6.907], [7.373, 4.471, 6.267], [2.384, 2.802, 9.123], [1.855, 9.431, 14.002], [9.249, 4.03, 10.391], [5.877, 4.19, 11.77], [10.433, 10.126, 8.798], [3.327, 9.393, 9.65], [8.648, 1.417, 9.882], [9.018, 7.817, 10.616], [5.745, 9.153, 12.691], [7.794, 7.525, 9.596], [9.747, 3.645, 5.618], [7.304, 3.575, 8.711], [9.928, 2.061, 5.998], [6.298, 5.452, 12.68], [3.759, 8.331, 15.427], [4.35, 5.27, 9.027], [6.373, 3.944, 7.417], [3.314, 1.641, 9.854], [0.784, 9.171, 7.786], [3.167, 4.187, 8.908], [9.9, 0.303, 15.588], [1.408, 0.921, 12.261], [6.188, 0.344, 5.888], [8.029, 0.079, 7.734], [1.421, 7.861, 8.471], [0.877, 2.398, 11.793], [2.064, 2.247, 7.659], [4.922, 0.519, 8.241], [5.246, 2.617, 14.092], [10.311, 8.581, 6.649], [8.949, 4.845, 6.4], [3.718, 6.763, 9.106], [2.02, 6.769, 14.196], [10.571, 9.16, 11.972], [8.42, 4.654, 9.179], [4.174, 0.29, 9.634], [1.906, 10.106, 7.102], [2.13, 1.106, 6.526], [8.566, 2.638, 10.945], [5.07, 1.144, 6.741], [5.334, 5.141, 7.758], [0.756, 10.156, 13.054], [6.402, 7.825, 15.256], [7.109, 3.115, 11.426], [7.58, 5.932, 9.661], [7.746, 10.481, 6.128], [3.649, 1.097, 5.942], [9.071, 6.394, 5.895], [5.112, 4.823, 10.432], [0.797, 1.048, 15.721], [9.815, 1.931, 7.627], [0.899, 1.515, 5.527], [5.614, 3.946, 15.03], [9.45, 4.824, 7.957], [9.256, 0.728, 8.566], [8.181, 7.773, 8.055], [7.981, 8.925, 5.688], [4.834, 3.253, 12.609], [9.326, 9.442, 16.21], [8.751, 1.072, 5.411], [2.2, 8.125, 15.035], [5.414, 0.225, 10.68], [1.177, 2.832, 10.234], [11.064, 3.618, 18.508], [7.837, 9.037, 23.727], [7.749, -0.094, 19.911], [9.587, 6.453, 22.628], [6.085, 1.201, 22.626], [4.416, 5.146, 19.962], [6.085, 6.45, 22.629], [7.914, 1.764, 19.107], [7.666, 6.725, 19.383], [1.36, 0.656, 18.278], [10.029, 8.046, 17.462], [9.161, 6.543, 16.482], [2.584, 10.332, 24.096], [9.758, 3.57, 20.711], [0.84, 5.044, 22.149], [9.59, 6.352, 20.499], [0.836, 9.039, 23.728], [2.585, 6.451, 22.632], [0.833, 10.293, 22.144], [0.658, 8.615, 19.01], [3.912, 6.265, 18.244], [4.334, 10.288, 22.142], [0.836, 3.787, 23.73], [7.837, 2.314, 22.338], [2.584, 2.638, 24.153], [5.862, 3.867, 19.62], [9.89, 4.78, 17.269], [11.191, 6.216, 18.212], [2.44, 6.368, 20.492], [9.587, 7.888, 24.155], [2.553, 1.12, 20.516], [6.085, 10.329, 24.098], [1.014, 10.252, 20.056], [0.837, 7.57, 22.338], [2.87, 2.705, 16.998], [8.626, 1.288, 15.68], [9.584, 10.33, 24.102], [4.38, 10.277, 19.842], [9.587, 1.202, 22.627], [4.336, 9.037, 23.726], [11.106, 4.993, 20.109], [2.586, 7.891, 24.156], [6.047, 0.82, 20.588], [1.327, 8.301, 16.387], [7.838, 10.287, 22.142], [4.335, 7.563, 22.34], [6.042, 9.329, 18.993], [9.64, 0.424, 20.47], [4.105, 1.156, 18.42], [7.908, 3.432, 20.225], [0.836, 2.321, 22.335], [5.401, 8.332, 17.139], [8.324, 4.837, 18.772], [7.837, 7.564, 22.339], [9.583, 5.079, 24.099], [2.439, 7.604, 18.898], [0.55, 4.266, 15.735], [6.613, 6.829, 17.711], [6.086, 2.637, 24.152], [4.332, 5.036, 22.146], [2.245, 2.42, 18.835], [2.778, 9.035, 20.303], [7.834, 5.038, 22.144], [4.335, 2.314, 22.338], [6.084, 5.079, 24.102], [4.335, 3.786, 23.729], [9.588, 2.638, 24.155], [2.583, 1.203, 22.624], [3.665, 9.06, 17.976], [6.086, 7.888, 24.152], [7.836, 3.785, 23.727], [2.586, 5.08, 24.109], [3.048, 4.883, 15.944], [9.778, 3.06, 14.479], [6.336, 2.39, 17.201], [7.055, 9.921, 14.528], [6.031, 6.482, 20.498], [1.161, 3.546, 12.851], [2.762, 3.967, 19.966], [6.512, 8.358, 10.16], [4.252, 7.143, 12.729], [3.037, 0.516, 16.412], [5.785, 10.189, 16.302], [4.048, 1.763, 14.779], [9.695, 2.197, 12.03], [8.95, 4.871, 13.579], [0.365, 6.076, 12.277], [6.503, 1.577, 13.966], [7.924, 9.981, 11.666], [7.417, 5.804, 14.857], [8.397, 4.006, 16.061], [8.54, 8.543, 18.92]]}, "run_times": ["melt and quench of 2 cells with the learned potential PET-MAD, 64 runs (164 atoms): 2,105 to 6,146 s each on 4 vCPUs (AMD EPYC, Intel Xeon).", "r²SCAN relaxation, 128 runs (164 atoms): 163 to 2,644 s each on 16 vCPUs (AMD EPYC, Intel Xeon).", "HSE06 single point, 4 runs (164 atoms): 470 to 730 s each on 16 vCPUs (AMD EPYC, Intel Xeon)."]}